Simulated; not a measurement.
{"formula": "YTaO4", "space_group": "P2/c", "property": "band gap's change with temperature", "method": {"name": "the non-adiabatic theory of Allen, Heine and Cardona, with r²SCAN's electrons and harmonic phonons from displaced atoms in a supercell", "program": "VASP 6.6.1, with our DFT code for the Born charges and the electronic permittivity; UPET 0.3.1 for the learned potentials; phonopy 4.13.0 to test the phonons; and our own scripts for the force constants, the longest polar waves and Fröhlich's estimate", "known_error": "In our tests on tetrahedral group IV, III–V and II–VI semiconductors, 12 slopes near 300 K were typically 12% off measurement, mostly too gentle, and 15 zero-point shifts 40% off (most against the values in Miglio et al., arXiv:2011.12765), mostly too large in size, but other crystals may err far more: in LiH the method missed nearly all of the gap's measured fall from 0 to 300 K."}, "notes": ["Each shift, and each change of the cell, is from the static crystal, whose atoms are at rest. A band edge's shift is positive upward in energy. The edges' wave vectors are the ground state's, and a real or warm crystal may order its valleys otherwise. Excitons, spin–orbit coupling and the phonons' anharmonicity are left out.", "The phonons were calculated in one supercell, of 48 atoms and with one wave vector for its electrons, and interpolated to a mesh of 16×16×16, with a correction for longer polar waves.", "A broadening of the levels by 20 meV leaves the polar phonons' part of the slope unsure by about 20%, and usually too steep.", "With Ta, spin–orbit coupling can change an edge and its shift.", "Fröhlich's binding, αħω, is what the field of the polar phonons alone would give a carrier at its band edge, and is only for comparison. Its mass is the square of the mean of √m over directions and over the edge's bands, a polar phonon's energy from the edge.", "A band edge's k is in the reciprocal vectors of the cell that is given.", "The remaining notes are on the crystal's structure and ground state.", "In a wide-gap oxide of Ti, V, Nb, Ta, Mo or W, the gap in r²SCAN is typically 0 to 15% below the measured edge of absorption, by our tests."], "caution": "Some of these results are doubtful; see the notes after them.", "structure": {"cell": {"a": 5.115, "b": 5.459, "c": 5.305, "beta": 96.47}, "sites": [["Y", "2e", 0, 0.2339, 0.25], ["Ta", "2f", 0.5, 0.6947, 0.25], ["O", "4g", 0.2513, 0.0841, 0.5994], ["O", "4g", 0.2683, 0.4367, 0.9925]], "relaxed_in": "r²SCAN", "starting_structure": "a measured one from the Crystallography Open Database"}, "values": {"slope_at_300_K_meV_per_K": null, "zero_point_shift_meV": null, "shift_at_300_K_meV": null, "change_from_0_to_300_K_meV": null, "band_gap_at_300_K_in_r²SCAN_eV": null, "by_vibrations_at_a_fixed_lattice": {"slope_at_300_K_meV_per_K": -0.57, "zero_point_shift_meV": -513, "shift_at_300_K_meV": -597}, "valence_edge_at_a_fixed_lattice": {"at": "Γ", "slope_at_300_K_meV_per_K": 0.3, "zero_point_shift_meV": 250, "shift_at_300_K_meV": 295}, "conduction_edge_at_a_fixed_lattice": {"at": "a point near k = (0.34, 0.5, 0.36)", "slope_at_300_K_meV_per_K": -0.27, "zero_point_shift_meV": -263, "shift_at_300_K_meV": -302}, "frohlich_coupling": {"hole": 3.6, "electron": 3.2}, "frohlich_binding_meV": {"hole": 262, "electron": 234}, "frohlich_mass_m_e": {"hole": 2.4, "electron": 1.9}, "mean_electronic_permittivity": 4.3, "mean_static_permittivity": 15.6, "mean_polar_phonon_meV": 74, "mean_phonon_meV": 46, "rms_displacement_along_one_axis_pm": {"O": {"0 K": 5.4, "300 K": 7.9}, "Y": {"0 K": 3.5, "300 K": 6.6}, "Ta": {"0 K": 2.7, "300 K": 6.1}}}, "ground_state": {"method": "r²SCAN", "program": "our DFT code", "energy_above_hull_meV_per_atom": 0, "band_gap_eV": 4.59, "band_gap_with_spin_orbit_eV": 4.56, "magnetic_order": "none"}, "notes_on_the_results": {"notes": ["The crystal distorts, or has imaginary modes at rest or under a slight strain, in the learned potential PET-OMAD, which relaxes the structure in place of DFT.", "The thermal expansion is left out, since in the learned potential PET-MAD, which relaxes the structure in place of DFT, the crystal's phonons, averaged over its pulls and pushes, have an imaginary mode of 54i cm⁻¹.", "It may be unstable, or turn so under a slight strain, but a potential can also invent such a mode.", "Without the expansion there are no totals, and the values at a fixed lattice aren't those of a real crystal.", "Halving that mesh moves the shifts at 0 and 300 K by 2 and 3 meV, and the slope by 0.01 meV/K.", "In VASP's runs for the vibrations, the gap between the wave vectors of the ground state's edges is 4.56 eV before any shift."]}, "run_times": {"this_property": ["Our DFT code, r²SCAN single point (12 atoms, 72 k-points): 4 s on 4 vCPUs (AMD EPYC).", "Our DFT code, r²SCAN DFPT permittivity and Born charges with their ground state (12 atoms, 72 k-points, 288-point k-mesh for the field's response in a reduced basis): 1.9 min on 16 vCPUs (AMD EPYC).", "The learned potential PET-OMAD, relaxation, and quasi-harmonic phonons in supercells (12-atom unit cell): 1.9 min on 4 vCPUs (Intel Xeon).", "The learned potential PET-MAD, relaxation, and quasi-harmonic phonons in supercells (12-atom unit cell): 2.8 min on 4 vCPUs (Intel Xeon).", "Our DFT code, r²SCAN single point with band energies (12 atoms, 72 k-points, bands at 1 k-point): 7 s on 4 vCPUs (Intel Xeon)."]}}